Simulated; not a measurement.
{"formula": "Cu4SBr3", "space_group": "Pmn2_1", "property": "relaxed structure and formation energy", "method": {"name": "r²SCAN", "program": "dft", "known_error": "On oxides and halides in our tests, it missed measured formation enthalpies by 0.07 eV per atom and volumes by 1% on average. Its competing phases and elements may have used any of our builds. Put on one zero, their energies agreed within 0.13 meV per atom in nine of ten, but about one magnetic run in fifty ended in another state."}, "notes": ["A learned potential took the relaxation's first steps, and DFT finished it. No distortion of lower symmetry was looked for, except any that an order of spins or orbitals brings, so the crystal may be unstable against one.", "The hull is built from a list of measured and predicted phases of these elements, in the same method. Most of those were relaxed by a learned potential and then loosely by DFT, which in a few left the potential's cell as it was.", "In our tests the cohesive energies of 22 transition metals missed by 0.4 eV per atom on average, and a compound carries its elements' errors in proportion.", "The states at the Fermi level are averaged over about 0.1 eV.", "A label such as Cu1 counts that element's sites, in the structure's order.", "The formation energy is relative to fcc Cu, orthorhombic S₈ and solid Br₂.", "Our list of phases has no other structure of this formula, so none was compared.", "r²SCAN binds monovalent Cu in halides too weakly against divalent Cu and the metal, by 0.3 to 0.5 eV for each Cu atom in our tests against measurement. So it makes the real CuCl, CuBr and CuI unstable, and halides with less Cu too stable."], "structure": {"cell": {"a": 7.794, "b": 6.771, "c": 6.499}, "sites": [["Cu", "2a", 0, 0.1358, 0], ["Cu", "2a", 0, 0.8379, 0.4491], ["Cu", "4b", 0.2251, 0.6833, 0.9934], ["S", "2a", 0, 0.8332, 0.1152], ["Br", "2a", 0, 0.1676, 0.6174], ["Br", "4b", 0.2492, 0.6646, 0.6145]], "relaxed_in": "r²SCAN", "before_relaxation": {"source": "a calculated one from the Alexandria database", "space_group": "Pmn2_1", "cell": {"a": 7.862, "b": 6.853, "c": 6.561}, "sites": [["Cu", "2a", 0, 0.1331, 0], ["Cu", "2a", 0, 0.84, 0.4475], ["Cu", "4b", 0.225, 0.6822, 0.9929], ["S", "2a", 0, 0.8321, 0.1139], ["Br", "2a", 0, 0.1674, 0.6165], ["Br", "4b", 0.2492, 0.6654, 0.613]]}}, "values": {"formation_energy_eV_per_atom": -0.343, "energy_above_hull_meV_per_atom": 35, "cohesive_energy_eV_per_atom": 3.16, "band_gap_eV": 0.0, "states_at_fermi_level_per_eV_per_atom": 0.66, "unenhanced_sommerfeld_coefficient_mJ_per_K2_per_mol_of_atoms": 1.55, "density_g_per_cm3": 5.09, "volume_Å3_per_atom": 21.43, "magnetic_order": "none", "dimensions_of_bonding": 3, "is_polar": true, "nearest_neighbours_Å": {"Cu–S": 2.17, "Cu–Br": 2.47}, "neighbours": {"Cu1": "1 S at 2.18 Å and 3 Br (2 at 2.49 and 1 at 2.50 Å) [CuSBr₃ tetrahedron, angles 103 to 115°]", "Cu2": "1 S at 2.17 Å and 3 Br (1 at 2.49 and 2 at 2.51 Å) [CuSBr₃ tetrahedron, angles 101 to 117°]", "Cu3": "1 S at 2.18 Å and 3 Br (1 at 2.47, 1 at 2.49 and 1 at 2.50 Å) [CuSBr₃ tetrahedron, angles 102 to 117°]", "S": "4 Cu (1 at 2.17 and 3 at 2.18 Å)", "Br1": "4 Cu (1 at 2.49 and 3 at 2.50 Å)", "Br2": "4 Cu (1 at 2.47, 2 at 2.49 and 1 at 2.51 Å)"}, "shortest_distances_of_other_pairs_Å": {"Cu–Cu": 3.51}, "lowest_mixture_of_other_formulas": [{"formula": "Cu3SBr2", "space_group": "P6_3/mmc", "share_of_atoms": 0.75, "formation_energy_eV_per_atom": -0.379, "structure_is_by_analogy": true}, {"formula": "Cu3Br4", "space_group": "P-43m", "share_of_atoms": 0.219, "formation_energy_eV_per_atom": -0.432, "structure_is_from": "OQMD"}, {"formula": "Cu", "share_of_atoms": 0.031}], "energy_above_that_mixture_meV_per_atom": 35}, "notes_on_the_results": {"notes": ["Through its 1 S and 3 Br, each Cu shares corners with 12 Cu (Cu–S/Br–Cu 103 to 118°).", "The relaxed crystal is itself among the listed phases, one from Alexandria.", "No lower state came from starting with parallel or opposed spins."]}, "run_times": {"relaxation_and_ground_state": ["The learned potential PET-MAD, first guess at the structure, which DFT may not use (16 atoms): 19 s on 4 vCPUs (Intel Xeon).", "r²SCAN single point, 2 runs (16 atoms): 41 s (96 k-points, light settings) and 65 s (36 k-points, spin-polarised) on 4 vCPUs (Intel Xeon).", "r²SCAN single point, 18 runs (16 atoms): from 10 s to 50 s (both of those: 96 k-points, spin-polarised, light settings) on 16 vCPUs, summing to 8.4 min.", "r²SCAN relaxation (16 atoms, 120 k-points, 4 steps): 16 s on 16 vCPUs (Intel Xeon).", "r²SCAN single point with band energies (16 atoms, 150 k-points, bands at 142 k-points): 47 s on 16 vCPUs (Intel Xeon).", "Together these used 2.7 vCPU-hours."]}}